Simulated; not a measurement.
{"step": "CH3N* → CH2N* + H*", "face": "RhAl(110)", "about": "Part of a network of reactions for the thermal atomic layer deposition of RhAl on itself. The slab was cut from the crystal at rev-vdW-DF2's lattice (a = 2.990 Å), and is 6.4 Å thick, with its lowest 50% of atoms held and Al and Rh outermost. In rev-vdW-DF2 it had the lowest surface energy of 8 endings of 5 low-index faces that aren't polar, each in its smallest cell, at chemical potentials midway between those of the film's equilibria with its two neighbouring solids. In rev-vdW-DF2's tests of this slab with Cl, CO and an adatom, a finer k-mesh than the energies' moved an energy of adsorption by up to 0.04 eV (2.3%), a wider cell (where the site was the same) by 0.009 eV (0.5%), and more held layers by 0.06 eV (3.7%), where the percentages are of those energies' mean size.", "method": "Plane-wave PAW DFT in our DFT code. rev-vdW-DF2 made the structures and vibrations, from starts that learned potentials proposed, and r²SCAN+rVV10, optB88-vdW and RPBE are single points on those structures. optB88-vdW is close kin to rev-vdW-DF2, so their agreement shows little, and RPBE has no dispersion, so it binds large fragments too weakly. A star marks what is adsorbed. Each fragment is alone in its cell on a clean face, where a film that grows is crowded and rough. Energies are electronic, with no zero-point energy unless they say so. The slab is Al32Rh32, with its lowest 32 atoms held, in a cell of 1.01 nm² by 22.5 Å, with a dipole correction. Its k-mesh is 2×2 shifted for structures and 3×3 for energies, which are extrapolated from a Gaussian smearing of 0.2 eV. Each energy had a search for lower electronic states. rev-vdW-DF2's also tested for a magnet, and the other methods have spin only where it found one. Wavenumbers are with the slab held still, so by the reduced mass the stretch of a bond to one of its atoms is too low, by up to about half where that atom is much the lighter. Reactants and products are each at their lowest found, and apart, from runs that aren't among those timed here. Atoms count as bonded within 1.22 times the sum of their covalent radii plus 0.1 Å, and hollows of different stacking aren't told apart.", "search": "The learned potential PET-MAD began 18 scans and 40 guesses with the bonds half made, and refined the lowest, which it also tried at 24 other places. Another learned potential climbed from 32 copies of the lowest tops. DFT tried 2 of the lowest paths, and a lower one may exist. Moves between sites and conformers are taken to be faster than the step. One calculator jumped between all these structures, which is the likely cause of any warning on its trajectory's energy.", "known_errors": ["Against 15 barriers of small molecules on Ru, Rh, Ir and NiAl, derived from measurements (three are those of functionals that match molecular beams, one of them RPBE), the mean absolute error was 0.41 eV (46% of the mean size) in rev-vdW-DF2, 0.50 (55%) in r²SCAN+rVV10, 0.35 (39%) in optB88-vdW and 0.16 (18%) in RPBE. On average rev-vdW-DF2 put the 7 from the gas 0.56 eV (77%) too low, the 5 splittings on the surface 0.29 eV (31%) too low and the 3 recombinations 0.28 eV (22%) too high. In rev-vdW-DF2, 29 differences between them of over 0.2 eV (0.87 on average) were 58% off, and 86% had the right sign. So rev-vdW-DF2 missed our pass mark (0.2 eV and 25%, with differences under 50% off and 85% right in sign). RPBE met it. Trends between faces are barely tested. No measured case had a halogen, a precursor or a large ligand, or was on Mo or a silicide.", "A random 162 steps were searched again on PET-MAD alone, about three times as hard and from another seed. In rev-vdW-DF2 its top was over 0.1 eV lower (about 14% of a typical barrier) in 24, and that much higher in 11. Only 10 of the lower ones were converged saddles that lead to the products, and those were at most 0.5 eV lower.", "As a test of the program alone, VASP made r²SCAN+rVV10 single points on the same structures for 1099 steps of smaller fragments without spin. Its barriers differed from our DFT code's by a mean 0.004 eV (0.6% of their mean size), and by at most 0.03."], "outcome": "The top is a saddle that was converged on DFT's forces, with a negative curvature along its mode. DFT relaxations from its two sides gave the structures before and after it. Those could stop at 0.05 eV/Å, so either may be a shelf and no true minimum.", "top_above_the_reactants_eV": {"rev-vdW-DF2": 0.83, "r²SCAN+rVV10": 0.79, "optB88-vdW": 0.98, "RPBE": 1.02, "range": "0.23 eV, 25% of their mean size (0.19 eV without RPBE)"}, "reaction_energy_eV": {"rev-vdW-DF2": 0.0, "r²SCAN+rVV10": -0.07, "optB88-vdW": 0.14, "RPBE": 0.2, "range": "0.27 eV, 263% of their mean size (0.21 eV without RPBE)", "signs": "differ"}, "rates": {"about": "By transition-state theory, at kT/h over the highest in free energy of the top and the two sides, with no tunnelling, diffusion or count of equivalent paths. Where two fragments meet, a constant is per site, and is to be multiplied by both coverages. The adsorbate's atoms vibrate harmonically on a rigid slab, with imaginary modes and those under 50 cm⁻¹ raised to that, which understates the entropy of what is loosely bound.", "°C": [200, 300, 400], "forward": {"rev-vdW-DF2_zero_point_change_to_the_top_eV": -0.14, "rev-vdW-DF2_prefactor_over_the_top_at_300_°C_per_s": "1.8e+12", "log10_rate_constant_per_s": {"rev-vdW-DF2": [4.8, 6.1, 7.1], "r²SCAN+rVV10": [5.2, 6.5, 7.4], "optB88-vdW": [3.3, 4.9, 6.0], "RPBE": [2.8, 4.5, 5.7], "range": [2.4, 2.0, 1.7], "range_without_RPBE": [1.9, 1.6, 1.4]}}, "backward": {"rev-vdW-DF2_zero_point_change_to_the_top_eV": 0.01, "rev-vdW-DF2_prefactor_over_the_top_at_300_°C_per_s": "8.3e+12", "log10_rate_constant_per_s": {"rev-vdW-DF2": [3.9, 5.5, 6.6], "r²SCAN+rVV10": [3.6, 5.3, 6.4], "optB88-vdW": [3.9, 5.5, 6.6], "RPBE": [4.0, 5.6, 6.7], "range": [0.4, 0.3, 0.3], "range_without_RPBE": [0.3, 0.2, 0.2]}}}, "in_rev-vdW-DF2": {"apart": {"CH3N*": "N to 2 Al and 1 Rh", "CH2N*": "C to 1 Rh; N to 1 Al and 2 Rh", "H*": "H to 1 Al and 2 Rh"}, "along_the_path": {"before": {"eV_against_the_top_on_the_structures_mesh": -0.69, "parting_C1–H3_Å": 1.1, "bonded": "N to 1 Al and 2 Rh"}, "top": {"eV_against_the_top_on_the_structures_mesh": 0.0, "parting_C1–H3_Å": 1.54, "bonded": "C to 1 Rh; H to 1 Rh; N to 1 Al and 2 Rh"}, "after": {"eV_against_the_top_on_the_structures_mesh": -0.63, "parting_C1–H3_Å": 2.77, "bonded": "C to 1 Rh; H to 1 Al and 2 Rh; N to 1 Al and 2 Rh"}}, "at_the_top": {"bonds_to_the_slab_Å": {"C1–Rh(s)": [2.31], "H3–Rh(s)": [1.67], "N5–Al(s)": [1.87], "N5–Rh(s)": [2.09, 2.23]}, "own_bonds_Å": {"C1–H2": 1.1, "C1–H4": 1.1, "C1–N5": 1.37}, "bader_charge_e": -0.87, "bader_charges_e": {"C1": 0.41, "H2": 0.05, "H3": -0.05, "H4": 0.06, "N5": -1.34}, "work_function_eV": {"clean": 5.05, "with_it": 4.5}, "d_band_centre_of_the_bonded_atoms_when_clean_eV": -1.61, "largest_move_of_a_slab_atom_Å": 0.27, "wavenumbers_cm-1": "774i 189 237 358 371 416 493 902 1119 1143 1239 1452 1757 2942 3018", "structure_Å": "C1 0.00 0.00 2.12; H2 0.94 0.11 2.67; H3 -0.09 1.43 1.55; H4 -0.90 0.18 2.72; N5 -0.07 -0.99 1.18; Rh(s) 0.14 0.89 -0.01; Al(s) 1.23 -1.75 0.08; Rh(s) -1.64 -1.44 -0.13"}}, "run_times": ["a search for a fragment's poses with the learned potential PET-MAD (69 atoms): 220 s on 16 vCPUs (Intel Xeon).", "a search for a step's saddles with the learned potential PET-MAD (69 atoms): 440 s on 16 vCPUs (Intel Xeon).", "rev-vdW-DF2 search for a saddle and its ends in our DFT code, with the learned potential PET-MAD choosing the steps (69 atoms): 386 s on 16 vCPUs (AMD EPYC).", "rev-vdW-DF2 relaxation of a slab in our DFT code (64 atoms): 21 s on 16 vCPUs (AMD EPYC).", "rev-vdW-DF2 single point on a slab in our DFT code, with a search for lower electronic states, 3 runs (64 to 69 atoms): 12 to 139 s each on 16 vCPUs (AMD EPYC).", "r²SCAN+rVV10 single point on a slab in our DFT code, with a search for lower electronic states, 2 runs (64 to 69 atoms): 55 to 183 s each on 16 vCPUs (AMD EPYC, Intel Xeon).", "optB88-vdW single point on a slab in our DFT code, with a search for lower electronic states, 2 runs (64 to 69 atoms): 19 to 86 s each on 16 vCPUs (AMD EPYC, Intel Xeon).", "RPBE single point on a slab in our DFT code, with a search for lower electronic states, 2 runs (64 to 69 atoms): 16 to 22 s each on 16 vCPUs (AMD EPYC).", "searches for saddles and their ends with a learned potential, and not DFT (69 atoms): 20 s on one shared H100.", "rev-vdW-DF2 force constants of an adsorbate by finite differences in our DFT code (69 atoms): 1,059 s on 16 vCPUs (Intel Xeon)."]}